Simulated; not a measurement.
{"formula": "MgRuGa", "space_group": "I4mm", "property": "electric field gradients and quadrupole couplings", "method": {"name": "r²SCAN", "program": "dft", "known_error": "In our tests on 74 crystals, 83 quadrupole couplings of various elements lay typically 10% from the measured ones, and within 25% four times in five, though small ones can be far off."}, "notes": ["The gradients are for atoms at rest. Vzz is the tensor's principal value of largest size. A coupling is the size of eQVzz/h, for the isotope's tabulated quadrupole moment Q (Stone, IAEA, INDC(NDS)-0833, 2021)."], "caution": "Some of these results are doubtful; see the notes after them.", "structure": {"cell": {"a": 3.191, "c": 9.027}, "sites": [["Mg", "2a", 0, 0, 0], ["Ru", "2a", 0, 0, 0.324], ["Ga", "2a", 0, 0, 0.6982]], "relaxed_in": "r²SCAN", "starting_structure": "a calculated one from the Alexandria database"}, "values": {"sites": {"Mg": {"Vzz_1e21_V_per_m2": -0.26, "asymmetry": 0.0, "isotope": "25Mg", "quadrupole_coupling_size_MHz": 1.23, "highest_NQR_line_MHz": 0.369}, "Ru": {"Vzz_1e21_V_per_m2": 3.62, "asymmetry": 0.0, "isotope": "101Ru", "quadrupole_coupling_size_MHz": 40.3, "highest_NQR_line_MHz": 12.1}, "Ga": {"Vzz_1e21_V_per_m2": 4.5, "asymmetry": 0.0, "Vzz_axis": "along c (towards a neighbouring Mg)", "isotope": "69Ga", "quadrupole_coupling_size_MHz": 18.6, "highest_NQR_line_MHz": 9.3}}}, "ground_state": {"method": "r²SCAN", "program": "dft", "energy_above_hull_meV_per_atom": 37, "magnetic_order": "none"}, "notes_on_the_results": {"notes": ["By Löwdin's projections, Ga's p orbital along the axis of Vzz holds 0.92 electrons, and the two across it 0.82 each on average. These counts move charge from anions to cations, so they compare only between sites with like neighbours, and to about 0.03 electron. In our tests an imbalance of under 0.2 electron followed the gradient poorly.", "At Mg and Ru, a coarser mesh of k-points may change the gradient by up to a quarter, or by 0.04 × 10²¹ V/m² where it is small.", "The remaining notes are on the crystal's structure and ground state.", "Another structure of this formula, one from OQMD in space group Cmcm, lies 7 meV per atom below the crystal."]}, "run_times": {"this_property": ["r²SCAN single point with electric field gradients (3 atoms, 23,328 k-points): 10 s on 16 vCPUs (AMD EPYC).", "r²SCAN single point with electric field gradients (3 atoms, 9,000 k-points): 38 s on 4 vCPUs (Intel Xeon).", "r²SCAN single point (3 atoms, 4,608 k-points): 31 s on 4 vCPUs (Intel Xeon).", "Together these used 7.3 vCPU-minutes."]}}